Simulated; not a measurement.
{"formula": "KCrP2O7", "space_group": "P2_1/c", "property": "magnetic ground state among collinear orders", "method": {"name": "r²SCAN+U (U = 1 eV on Cr)", "program": "dft", "known_error": "On oxides and halides with a U in our tests, it told rightly whether a magnet has a net moment or is an antiferromagnet in 158 of 184, missed measured ordered moments by 0.3 μB on average, and gave an order to 10 of 11 that really have none. Its competing phases and elements may have used one too. Put on one zero, their energies agreed within 0.13 meV per atom in nine of ten, but about one magnetic run in fifty ended in another state."}, "notes": ["The moments are spins alone, and a site's is that within a sphere whose radius is about 0.4 of its atom's shortest bond.", "In our tests on oxides, the gap in r²SCAN with a U missed measured ones by 0.5 eV on average, and was about as often too wide as too narrow."], "caution": "Some of these results are doubtful; see the notes after them.", "structure": {"cell": {"a": 7.34, "b": 9.929, "c": 8.191, "beta": 106.89}, "sites": [["K", "4e", 0.1761, 0.1774, 0.0546], ["Cr", "4e", 0.2351, 0.6002, 0.2621], ["P", "4e", 0.1322, 0.5973, 0.8321], ["P", "4e", 0.4413, 0.637, 0.6934], ["O", "4e", 0.0027, 0.5047, 0.2792], ["O", "4e", 0.0812, 0.7364, 0.7525], ["O", "4e", 0.1394, 0.5934, 0.0158], ["O", "4e", 0.3181, 0.6054, 0.515], ["O", "4e", 0.3404, 0.5595, 0.8182], ["O", "4e", 0.3585, 0.0803, 0.7641], ["O", "4e", 0.4523, 0.7144, 0.2444]], "relaxed_in": "r²SCAN+U (U = 1 eV on Cr)", "starting_structure": "a calculated one from the Materials Project"}, "values": {"magnetic_order": "antiferromagnetic", "kind_of_order_is_decided_in_this_method": true, "net_moment_μB_per_formula_unit": 0.0, "site_moments_μB": {"Cr": [2.41, -2.41]}, "list_of_orders": [{"order": "the ground state's order (spins opposed in none of the Cr–Cr pairs at 5.05 Å and all at 5.06 Å)", "energy_meV_per_magnetic_atom": -1.9}, {"order": "spins opposed in all of the Cr–Cr pairs at 5.05 Å and none at 5.06 Å", "energy_meV_per_magnetic_atom": -1.2}, {"order": "spins opposed in all of the Cr–Cr pairs at 5.05 Å and all at 5.06 Å", "energy_meV_per_magnetic_atom": -1.2}, {"order": "spins opposed in none of the Cr–Cr pairs at 5.05 Å and 2/3 at 5.06 Å", "energy_meV_per_magnetic_atom": -0.7}, {"order": "parallel spins", "energy_meV_per_magnetic_atom": 0}]}, "ground_state": {"method": "r²SCAN+U", "program": "dft", "energy_above_hull_meV_per_atom": 0}, "notes_on_the_results": {"notes": ["By their coarse meshes of k-points, the list's energies can be several meV off.", "Spins are parallel out to 5.05 Å, and opposed in all of the Cr–Cr pairs at 5.06 Å and in none at 6.02 Å. The spins form (1 0 −2) layers 1.7 to 2.3 Å apart, two up and two down.", "This is the lowest state found from 14 collinear starts. The list's distances and energies, per Cr, are from rougher runs with fewer k-points, on the structure relaxed from parallel spins. With the full k-points, and relaxed only where that promised a gain, this state lies 1.8 meV per Cr below parallel spins. Relaxing this order promised next to no gain, so its structure is the one to which the parallel start relaxed. The list leaves out further states, from −0.6 up."]}}